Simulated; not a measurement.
{"formula": "SrRhGe3", "space_group": "I4mm", "property": "Bader charges", "method": {"name": "r²SCAN, with Bader's analysis of the density", "program": "our DFT code", "known_error": "In our tests on over 100 crystals, our DFT code's and VASP's mean charges of an element differed by 0.01 e in the median, and by about 0.3 e at most, in perchlorates, where our DFT code's match a calculation with all the electrons."}, "notes": ["Sites are numbered by element in the order of the structure's list, and are given only where an element's atoms differ by 0.05 e or more.", "A Bader charge is not an oxidation state: in a salt it's usually smaller, and in an alloy it also counts how the atoms share the space.", "Our own script averages the atoms' charges, and gives any maximum of the density on a bond between two like atoms of a non-metal or metalloid to those atoms.", "Electrons between the atoms, as in an electride, count as an atom's unless the density has a maximum there."], "values": {"mean_charges_e": {"Sr": 1.39, "Rh": -0.87, "Ge": -0.17}, "charges_of_unlike_sites_e": {"Ge1": -0.34, "Ge2": -0.09}, "mean_basin_volumes_Å3": {"Sr": 18.1, "Rh": 21.6, "Ge": 20.3}}, "structure": {"cell": {"a": 4.454, "c": 10.133}, "sites": [["Sr", "2a", 0, 0, 0], ["Rh", "2a", 0, 0, 0.3509], ["Ge", "2a", 0, 0, 0.5904], ["Ge", "4b", 0, 0.5, 0.2467]], "relaxed_in": "r²SCAN", "starting_structure": "a calculated one from the Open Quantum Materials Database"}, "ground_state": {"method": "r²SCAN", "program": "our DFT code", "energy_above_hull_meV_per_atom": 0, "magnetic_order": "none"}, "run_times": {"this_property": ["Our DFT code, r²SCAN single point with Bader charges (5 atoms, 864 k-points): 10 s on 4 vCPUs (AMD EPYC)."]}}